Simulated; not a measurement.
{"formula": "MnAu14Ge", "space_group": "Amm2", "property": "relaxed structure and formation energy", "method": {"name": "r²SCAN", "program": "dft", "known_error": "On magnetic metals in our tests, it missed measured formation enthalpies by 0.08 eV per atom and volumes by 2% on average. Its competing phases and elements may have used any of our builds. Put on one zero, their energies agreed within 0.13 meV per atom in nine of ten, but about one magnetic run in fifty ended in another state."}, "notes": ["A learned potential took the relaxation's first steps, and DFT finished it. No distortion of lower symmetry was looked for, except any that an order of spins or orbitals brings, so the crystal may be unstable against one.", "The values with spin–orbit coupling rest on a further run, with no atom moved and the spins started along c. All the others leave it out.", "The hull is built from a list of measured and predicted phases of these elements, in the same method. Most of those were relaxed by a learned potential and then loosely by DFT, which in a few left the potential's cell as it was.", "In our tests the cohesive energies of 22 transition metals missed by 0.4 eV per atom on average, and a compound carries its elements' errors in proportion.", "The states at the Fermi level are averaged over about 0.1 eV.", "A label such as Au1 counts that element's sites, in the structure's order.", "The formation energy is relative to antiferromagnetic δ-Mn (lower in r²SCAN than its usual form), fcc Au and diamond Ge.", "Our list of phases has no other structure of this formula, so none was compared.", "r²SCAN can give a metal moments that are too large, or that the real one lacks, and can choose the wrong order."], "structure": {"cell": {"a": 9.517, "b": 5.84, "c": 10.042}, "sites": [["Mn", "2a", 0, 0, 0], ["Au", "2b", 0.5, 0, 0.1575], ["Au", "2b", 0.5, 0, 0.659], ["Au", "4c", 0.2453, 0, 0.8299], ["Au", "4c", 0.253, 0, 0.3273], ["Au", "4d", 0, 0.2468, 0.2532], ["Au", "4e", 0.5, 0.2489, 0.9098], ["Au", "8f", 0.2427, 0.2488, 0.0767], ["Ge", "2a", 0, 0, 0.5041]], "relaxed_in": "r²SCAN", "before_relaxation": {"source": "a calculated one from the Alexandria database", "space_group": "Amm2", "cell": {"a": 9.542, "b": 5.939, "c": 10.144}, "sites": [["Mn", "2a", 0, 0, 0], ["Au", "2b", 0.5, 0, 0.1568], ["Au", "2b", 0.5, 0, 0.6579], ["Au", "4c", 0.2461, 0, 0.8298], ["Au", "4c", 0.2527, 0, 0.3274], ["Au", "4d", 0, 0.248, 0.2537], ["Au", "4e", 0.5, 0.249, 0.9088], ["Au", "8f", 0.2426, 0.2482, 0.0763], ["Ge", "2a", 0, 0, 0.5045]]}}, "values": {"formation_energy_eV_per_atom": -0.008, "energy_above_hull_meV_per_atom": 54, "cohesive_energy_eV_per_atom": 3.45, "band_gap_eV": 0.0, "states_at_fermi_level_per_eV_per_atom": 0.34, "unenhanced_sommerfeld_coefficient_mJ_per_K2_per_mol_of_atoms": 0.81, "density_g_per_cm3": 17.17, "volume_Å3_per_atom": 17.44, "magnetic_order": "antiferromagnetic", "kind_of_order_is_decided_in_this_method": true, "net_moment_μB_per_formula_unit": 0.0, "formation_energy_with_spin_orbit_eV_per_atom": -0.009, "band_gap_with_spin_orbit_eV": 0.0, "states_at_fermi_level_with_spin_orbit_per_eV_per_atom": 0.36, "dimensions_of_bonding": 3, "is_polar": true, "nearest_neighbours_Å": {"Au–Ge": 2.83, "Mn–Au": 2.84, "Au–Au": 2.87}, "neighbours": {"Mn": "10 Au (4 at 2.84, 4 at 2.89 and 2 at 2.92 Å) and 2 Ge at 2.92 Å [anticuboctahedron]", "Au1, Au2 and Au6": "12 Au at 2.88 to 2.97 Å [anticuboctahedron]", "Au3": "11 Au at 2.87 to 2.97 Å and 1 Mn at 2.89 Å [cuboctahedron]", "Au4": "11 Au at 2.89 to 2.92 Å and 1 Ge at 2.99 Å [cuboctahedron]", "Au5": "8 Au at 2.87 to 2.96 Å, 2 Mn at 2.89 and 2.92 Å and 2 Ge at 2.90 and 2.91 Å [anticuboctahedron]", "Au7": "1 Ge at 2.83 Å, 1 Mn at 2.84 Å and 10 Au at 2.87 to 2.97 Å [cuboctahedron]", "Ge": "10 Au at 2.83 to 2.99 Å and 2 Mn at 2.92 Å [anticuboctahedron]"}, "lowest_mixture_of_other_formulas": [{"formula": "Au", "share_of_atoms": 0.625}, {"formula": "MnAu4", "space_group": "I4/m", "share_of_atoms": 0.312, "formation_energy_eV_per_atom": -0.199, "structure_is_from": "the Materials Project"}, {"formula": "Ge", "share_of_atoms": 0.062}], "energy_above_that_mixture_meV_per_atom": 54}, "run_times": {"relaxation_and_ground_state": ["The learned potential PET-OMat, first guess at the structure, which DFT may not use (16 atoms): 9 s on 4 vCPUs (Intel Xeon).", "r²SCAN single point (16 atoms, 32 k-points, spin-polarised): 46 s on 4 vCPUs (Intel Xeon).", "r²SCAN single point, 10 runs (spin-polarised): from 29 s (16 atoms, 192 k-points, light settings) to 2.2 min (32 atoms, 240 k-points) on 16 vCPUs (Intel Xeon), summing to 14 min.", "r²SCAN relaxation, 3 runs (spin-polarised): from 94 s (16 atoms, 144 k-points, 7 steps) to 7.0 min (32 atoms, 240 k-points, 5 steps) on 16 vCPUs (Intel Xeon), summing to 12 min.", "r²SCAN single point with band energies (32 atoms, 240 k-points, bands at 111 k-points, spin-polarised): 6.5 min on 16 vCPUs (Intel Xeon).", "r²SCAN single point with density of states (32 atoms, 45 k-points, 360-point k-mesh for the density of states, spin-polarised): 3.4 min on 16 vCPUs (Intel Xeon).", "r²SCAN+SOC single point with density of states (32 atoms, 45 k-points, 360-point k-mesh for the density of states): 7.8 min on 16 vCPUs (Intel Xeon).", "Together these used 12 vCPU-hours."]}}